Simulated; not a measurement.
{"material": "Zr₂Ga on InAlAs₂(001)", "family": "metallic compounds on III–V and II–VI semiconductors", "design": {"semiconductor": "InAlAs2", "face": "(001)", "contact": "Zr2Ga"}, "name": "Zr₂Ga on InAlAs₂(001)", "semiconductor": "InAlAs2", "semiconductor_face": "(001)", "contact": "Zr2Ga", "contact_structure": "relaxed from COD 1524521", "contact_space_group": "I4/mcm", "spin": "none, so any magnetic order is left out", "terminating_element": null, "segregated_element": null, "method": "Periodic cells of alternating semiconductor and contact, each with two interfaces and its own orientation of the contact, which takes the strain. The learned potential PET-MAD chose each cell's endings and arrangement. Our DFT code then relaxed all but the semiconductor's middle in r²SCAN (PAW, 480 eV). A barrier joins r²SCAN's Fermi level to the bulk's HSE06 band edges through the electrostatic potential in that middle, with spin–orbit coupling in the valence edge. It and the interface energy are means of the cell's two interfaces. The interface energy is against the bulk semiconductor and the strained contact, whose strain energy is the learned potential's, at the chemical potentials given, which are in the middle of any range that is left free, and against the pure element for any added atoms. That with no reservoir has each cell at the potentials that favour it least, of those that the two crystals allow with the difference between the two mixed elements held as given. A relaxation has settled once its forces are under 0.12 eV/Å and the next step promises under 0.03 eV, or once they are under 0.35 eV/Å and two steps have gained under 0.03 eV.", "check_against_measurements": {"summary": "This method failed its comparison with measurements on such contacts. Against 47 published barriers of cleanly laid contacts on III–V crystals, nearly all pure metals and two on an antimony-covered face, it was 0.30 eV off (root mean square), and 0.19 eV too low on average. The difference between two contacts on one crystal was 0.22 eV off, which is worse than the 0.17 eV of predicting none, though the difference between two semiconductors under one metal did beat that. These compounds, the ordered alloys and interface energies are unchecked. So these values are this method's, and aren't known to be a real contact's.", "properties": {}}, "notes": ["arsenic's chemical potential is against its layers as r²SCAN relaxed them, which lie much further apart than in grey arsenic", "every interface is clean and at 0 K; the search lets the outer 3 to 4 Å of each crystal mix, which for a reactive metal can take up most or all of the contact, as that may be only 11 Å thick", "the search is short and can miss the lowest arrangement, and the barriers have no image lowering or band bending", "the k-mesh is shifted to leave out the zone's centre, so states at a band's very edge aren't sampled; a negative barrier means that the Fermi level lies in the band, and its size is rough", "VASP supplied the band edges' small steps from the k-mesh to the true extrema, and the spin–orbit shift", "the two mixed elements' chemical potentials differ as the energies of formation of InAs and AlAs do, or as nearly as the contact allows", "InAlAs₂ is an ordered crystal, which stands for the alloy with equal parts"], "caution": "Some of these results are doubtful; see the notes after them.", "electron_barrier_eV": 0.55, "hole_barrier_eV": 0.81, "hse06_band_gap_eV": 1.36, "interface_energy_J_per_m2": -0.32, "interface_energy_with_no_reservoir_J_per_m2": 0.26, "values_are": "means over the cells", "cells_without_a_result": 0, "barrier_standard_error_eV": 0.14, "barrier_standard_error_is": "from the 0.14 eV by which such a contact's cells usually scatter", "chemical_potentials_against_the_elements_eV": {"In": -0.37, "Al": -0.85, "As": -0.37, "Zr": -0.4, "Ga": -0.81}, "cells": [{"contact_face": "(001)", "contact_strains_percent": [-2.0, -2.0], "area_angstrom2": 86.3, "formula": "Al20As47Ga19In20Zr47", "electron_barrier_eV": 0.55, "hole_barrier_eV": 0.81, "interface_energy_J_per_m2": -0.32, "rough_electron_barriers_at_the_semiconductors_upper_and_lower_faces_from_the_field_in_its_middle_eV": [0.45, 0.66], "k_mesh": [4, 4, 1], "largest_force_eV_per_angstrom": 0.114, "relaxation_settled": true, "thickest_mixed_layer_angstrom": 2.5, "contact_atoms": 66, "contact_atoms_over_3.6_angstrom_from_the_semiconductors": 38, "structure_from_the_learned_potential": {"lattice_angstrom": [[4.156, 8.311, 0.0], [-8.311, 4.156, 0.0], [-3.717, 2.104, 40.651]], "species": ["Zr", "Zr", "Zr", "Zr", "Zr", "Zr", "Zr", "Zr", "Ga", "Ga", "Ga", "As", "As", "As", "Zr", "Zr", "Zr", "Zr", "Zr", "Zr", "Zr", "As", "As", "As", "In", "In", "In", "In", "In", "As", "As", "As", "As", "As", "Al", "Al", "Al", "Al", "Al", "As", "As", "As", "As", "As", "In", "In", "In", "In", "In", "As", "As", "As", "As", "As", "Al", "Al", "Al", "Al", "Al", "As", "As", "As", "As", "As", "In", "In", "In", "In", "In", "As", "As", "As", "As", "As", "Al", "Al", "Al", "Al", "Al", "As", "As", "As", "As", "As", "In", "In", "In", "In", "In", "As", "As", "As", "As", "As", "Al", "Al", "Al", "Al", "Al", "As", "As", "As", "As", "As", "As", "Zr", "Zr", "Zr", "Zr", "Zr", "Zr", "Zr", "Zr", "Ga", "Ga", "Ga", "Ga", "Zr", "Zr", "Zr", "Zr", "Zr", "Zr", "Zr", "Zr", "Ga", "Ga", "Ga", "Ga", "Zr", "Zr", "Zr", "Zr", "Zr", "Zr", "Zr", "Zr", "Ga", "Ga", "Ga", "Ga", "Zr", "Zr", "Zr", "Zr", "Zr", "Zr", "Zr", "Zr", "Ga", "Ga", "Ga", "Ga"], "cartesian_positions_angstrom": [[-2.235, 8.672, -16.095], [-2.764, 3.665, -16.0], [-6.346, 3.815, -16.0], [-4.904, 9.989, -16.012], [1.29, 8.544, -15.994], [-0.042, 6.017, -15.888], [-0.204, 2.353, -15.911], [-4.966, 6.57, -15.88], [1.488, 4.101, -14.628], [-2.414, 6.147, -14.543], [-0.485, 10.206, -14.53], [3.718, 8.164, -14.463], [-4.465, 4.552, -14.006], [-3.916, 8.395, -13.91], [-2.154, 1.602, -13.333], [-7.023, 5.725, -13.274], [1.989, 6.458, -13.181], [-2.816, 10.717, -13.156], [-0.807, 4.391, -13.023], [-1.01, 7.948, -12.987], [-4.24, 6.457, -12.065], [1.665, 3.971, -11.799], [1.165, 8.269, -11.393], [-5.963, 4.231, -11.336], [-1.691, 6.043, -10.483], [-2.072, 2.641, -10.433], [-1.822, 9.826, -10.41], [2.118, 6.169, -9.941], [-6.448, 6.269, -9.7], [-3.979, 6.299, -8.81], [-3.936, 10.361, -8.677], [-4.073, 2.11, -8.674], [-0.03, 6.19, -8.458], [-0.313, 2.099, -8.449], [-4.182, 4.186, -7.363], [-4.09, 8.321, -7.301], [0.0, -0.058, -7.252], [-0.043, 4.148, -7.104], [0.055, 8.38, -7.262], [-6.221, 4.177, -5.94], [-6.184, 8.297, -5.92], [2.098, 8.285, -5.893], [-2.169, 4.167, -5.884], [-2.038, 8.322, -5.919], [-2.078, 10.389, -4.298], [-6.233, 6.233, -4.298], [2.078, 6.233, -4.298], [-2.078, 2.078, -4.298], [-2.078, 6.233, -4.298], [-4.156, 2.078, -2.695], [-4.156, 6.233, -2.695], [-4.156, 10.389, -2.695], [0.0, 2.078, -2.695], [0.0, 6.233, -2.695], [-4.156, 4.156, -1.348], [-4.156, 8.311, -1.348], [0.0, 0.0, -1.348], [0.0, 4.156, -1.348], [0.0, 8.311, -1.348], [-6.233, 4.156, 0.0], [-6.233, 8.311, 0.0], [2.078, 8.311, 0.0], [-2.078, 4.156, 0.0], [-2.078, 8.311, 0.0], [-2.078, 10.389, 1.603], [-6.233, 6.233, 1.603], [2.078, 6.233, 1.603], [-2.078, 2.078, 1.603], [-2.078, 6.233, 1.603], [-4.156, 2.078, 3.206], [-4.156, 6.233, 3.206], [-4.156, 10.389, 3.206], [0.0, 2.078, 3.206], [0.0, 6.233, 3.206], [-4.156, 4.156, 4.554], [-4.156, 8.311, 4.554], [0.0, 0.0, 4.554], [0.0, 4.156, 4.554], [0.0, 8.311, 4.554], [-6.237, 4.149, 5.905], [-6.234, 8.305, 5.94], [2.08, 8.306, 5.904], [-2.073, 4.141, 5.907], [-2.083, 8.314, 5.907], [-2.082, 6.227, 7.478], [-2.015, 2.063, 7.507], [-2.147, 10.392, 7.508], [2.026, 6.254, 7.52], [-6.188, 6.201, 7.523], [-0.002, 10.375, 9.01], [-0.053, 6.184, 9.142], [-4.106, 6.258, 9.145], [-4.224, 10.436, 9.159], [0.062, 2.002, 9.159], [-0.108, 8.335, 10.361], [-4.053, 4.102, 10.36], [0.118, 4.085, 10.472], [-4.277, 8.354, 10.477], [-4.156, 12.451, 10.621], [-2.171, 9.005, 11.7], [-1.993, 3.441, 11.699], [1.865, 8.217, 11.801], [-6.024, 4.221, 11.806], [-6.239, 8.29, 12.109], [-2.084, 6.219, 12.556], [-3.867, 4.462, 13.616], [-0.302, 7.98, 13.615], [-0.281, 4.517, 13.682], [-3.888, 7.928, 13.691], [2.45, 6.494, 13.766], [-6.629, 5.945, 13.767], [-2.438, 10.681, 13.769], [-1.733, 1.758, 13.772], [-0.009, 10.377, 15.026], [4.146, 8.295, 15.056], [-2.084, 6.219, 15.11], [2.067, 4.144, 15.244], [-4.576, 6.422, 16.414], [0.402, 6.018, 16.428], [-2.322, 3.741, 16.433], [-1.85, 8.697, 16.436], [1.666, 8.526, 16.449], [-5.838, 3.916, 16.457], [-4.364, 9.959, 16.468], [0.191, 2.477, 16.466], [-0.007, 10.375, 17.797], [2.069, 4.14, 17.849], [4.145, 8.298, 17.796], [-2.09, 6.218, 17.844], [-2.482, 10.63, 19.191], [-0.41, 4.38, 19.203], [-0.251, 7.9, 19.186], [-6.493, 5.816, 19.201], [-3.926, 4.537, 19.191], [2.316, 6.622, 19.195], [-1.688, 1.817, 19.2], [-3.768, 8.055, 19.206], [4.149, 8.3, 20.561], [-2.093, 6.216, 20.572], [-0.008, 10.38, 20.549], [2.07, 4.142, 20.565], [1.668, 8.513, 21.904], [-4.569, 6.464, 21.963], [-4.398, 9.966, 21.936], [-2.302, 3.744, 21.943], [0.233, 2.474, 21.948], [-1.878, 8.697, 21.909], [-5.843, 3.923, 21.923], [0.379, 5.968, 21.951], [-0.006, 10.365, 23.185], [2.055, 4.124, 23.369], [4.15, 8.32, 23.302], [-2.119, 6.224, 23.341]]}, "structure_relaxed_in_r2scan": {"lattice_angstrom": [[4.156, 8.311, 0.0], [-8.311, 4.156, 0.0], [-3.719, 2.112, 40.712]], "species": ["Zr", "Zr", "Zr", "Zr", "Zr", "Zr", "Zr", "Zr", "Ga", "Ga", "Ga", "As", "As", "As", "Zr", "Zr", "Zr", "Zr", "Zr", "Zr", "Zr", "As", "As", "As", "In", "In", "In", "In", "In", "As", "As", "As", "As", "As", "Al", "Al", "Al", "Al", "Al", "As", "As", "As", "As", "As", "In", "In", "In", "In", "In", "As", "As", "As", "As", "As", "Al", "Al", "Al", "Al", "Al", "As", "As", "As", "As", "As", "In", "In", "In", "In", "In", "As", "As", "As", "As", "As", "Al", "Al", "Al", "Al", "Al", "As", "As", "As", "As", "As", "In", "In", "In", "In", "In", "As", "As", "As", "As", "As", "Al", "Al", "Al", "Al", "Al", "As", "As", "As", "As", "As", "As", "Zr", "Zr", "Zr", "Zr", "Zr", "Zr", "Zr", "Zr", "Ga", "Ga", "Ga", "Ga", "Zr", "Zr", "Zr", "Zr", "Zr", "Zr", "Zr", "Zr", "Ga", "Ga", "Ga", "Ga", "Zr", "Zr", "Zr", "Zr", "Zr", "Zr", "Zr", "Zr", "Ga", "Ga", "Ga", "Ga", "Zr", "Zr", "Zr", "Zr", "Zr", "Zr", "Zr", "Zr", "Ga", "Ga", "Ga", "Ga"], "cartesian_positions_angstrom": [[-2.254, 8.682, -16.065], [-2.776, 3.692, -16.01], [-6.351, 3.8, -16.012], [-4.893, 9.992, -16.026], [1.278, 8.522, -15.949], [-0.032, 6.008, -15.87], [-0.189, 2.367, -15.911], [-4.978, 6.511, -15.883], [1.52, 4.09, -14.598], [-2.412, 6.141, -14.513], [-0.482, 10.223, -14.504], [3.729, 8.175, -14.51], [-4.512, 4.505, -13.994], [-3.96, 8.362, -13.918], [-2.134, 1.595, -13.343], [-7.046, 5.702, -13.238], [1.983, 6.508, -13.219], [-2.835, 10.693, -13.169], [-0.814, 4.367, -12.972], [-1.008, 7.928, -12.981], [-4.287, 6.422, -12.021], [1.662, 3.96, -11.762], [1.154, 8.273, -11.395], [-6.007, 4.224, -11.283], [-1.697, 6.028, -10.488], [-1.989, 2.684, -10.47], [-1.779, 9.801, -10.438], [2.101, 6.155, -9.972], [-6.443, 6.262, -9.672], [-3.98, 6.298, -8.759], [-3.933, 10.364, -8.71], [-4.035, 2.11, -8.692], [-0.027, 6.202, -8.455], [-0.316, 2.102, -8.422], [-4.192, 4.175, -7.364], [-4.094, 8.338, -7.306], [-0.007, -0.072, -7.258], [-0.042, 4.156, -7.101], [0.059, 8.386, -7.269], [-6.23, 4.169, -5.93], [-6.184, 8.304, -5.907], [2.097, 8.291, -5.881], [-2.17, 4.169, -5.874], [-2.038, 8.325, -5.911], [-2.078, 10.389, -4.298], [-6.233, 6.233, -4.298], [2.078, 6.233, -4.298], [-2.078, 2.078, -4.298], [-2.078, 6.233, -4.298], [-4.156, 2.078, -2.695], [-4.156, 6.233, -2.695], [-4.156, 10.389, -2.695], [0.0, 2.078, -2.695], [0.0, 6.233, -2.695], [-4.156, 4.156, -1.348], [-4.156, 8.311, -1.348], [0.0, 0.0, -1.348], [0.0, 4.156, -1.348], [0.0, 8.311, -1.348], [-6.233, 4.156, 0.0], [-6.233, 8.311, 0.0], [2.078, 8.311, 0.0], [-2.078, 4.156, 0.0], [-2.078, 8.311, 0.0], [-2.078, 10.389, 1.603], [-6.233, 6.233, 1.603], [2.078, 6.233, 1.603], [-2.078, 2.078, 1.603], [-2.078, 6.233, 1.603], [-4.156, 2.078, 3.206], [-4.156, 6.233, 3.206], [-4.156, 10.389, 3.206], [0.0, 2.078, 3.206], [0.0, 6.233, 3.206], [-4.156, 4.156, 4.554], [-4.156, 8.311, 4.554], [0.0, 0.0, 4.554], [0.0, 4.156, 4.554], [0.0, 8.311, 4.554], [-6.235, 4.151, 5.892], [-6.234, 8.307, 5.925], [2.078, 8.306, 5.892], [-2.076, 4.144, 5.895], [-2.082, 8.315, 5.895], [-2.083, 6.229, 7.475], [-2.024, 2.065, 7.493], [-2.141, 10.391, 7.495], [2.019, 6.251, 7.516], [-6.182, 6.205, 7.516], [-0.004, 10.379, 8.991], [-0.06, 6.192, 9.134], [-4.106, 6.256, 9.136], [-4.22, 10.425, 9.121], [0.054, 2.021, 9.119], [-0.126, 8.345, 10.364], [-4.046, 4.1, 10.366], [0.084, 4.092, 10.465], [-4.256, 8.354, 10.469], [-4.163, 12.456, 10.554], [-2.169, 9.042, 11.677], [-2.0, 3.404, 11.675], [1.879, 8.214, 11.747], [-6.055, 4.225, 11.747], [-6.245, 8.297, 12.065], [-2.09, 6.221, 12.592], [-3.877, 4.469, 13.632], [-0.3, 7.97, 13.633], [-0.322, 4.494, 13.673], [-3.856, 7.95, 13.671], [2.457, 6.508, 13.713], [-6.629, 5.929, 13.716], [-2.435, 10.715, 13.76], [-1.744, 1.726, 13.754], [-0.009, 10.374, 15.011], [4.14, 8.299, 15.085], [-2.09, 6.223, 15.098], [2.072, 4.142, 15.219], [-4.577, 6.416, 16.387], [0.398, 6.022, 16.375], [-2.328, 3.738, 16.4], [-1.85, 8.703, 16.405], [1.652, 8.519, 16.432], [-5.829, 3.93, 16.41], [-4.362, 9.968, 16.456], [0.182, 2.477, 16.44], [-0.017, 10.381, 17.802], [2.061, 4.141, 17.814], [4.149, 8.302, 17.82], [-2.088, 6.218, 17.848], [-2.482, 10.626, 19.235], [-0.411, 4.382, 19.233], [-0.253, 7.903, 19.21], [-6.495, 5.826, 19.219], [-3.925, 4.537, 19.214], [2.31, 6.62, 19.203], [-1.694, 1.828, 19.211], [-3.778, 8.047, 19.218], [4.14, 8.3, 20.599], [-2.097, 6.218, 20.592], [-0.011, 10.373, 20.59], [2.068, 4.144, 20.608], [1.657, 8.515, 21.976], [-4.573, 6.461, 22.006], [-4.394, 9.973, 21.977], [-2.299, 3.734, 22.009], [0.226, 2.47, 21.99], [-1.89, 8.702, 21.99], [-5.832, 3.937, 21.977], [0.389, 5.997, 21.964], [-0.024, 10.38, 23.26], [2.054, 4.148, 23.368], [4.154, 8.308, 23.342], [-2.099, 6.214, 23.379]]}}], "notes_on_the_results": {"notes": ["in cell 1 the two interfaces together are rich in the semiconductor's anions, as the search could choose among a face's endings and add atoms; a real contact with fewer to draw on could have another barrier", "in its cell the two crystals have mixed, so the interface isn't abrupt: the barrier there is that of the mixed layer found, and not of the contact's own crystal and face, and the interface energy includes the heat of that reaction, as far as this thin cell and short search let it go", "the search could add or remove atoms at the chemical potentials given, as if from a reservoir, and the interface energy includes what that gained; had the two crystals been their only source, with pure elements left over or the alloy's proportions shifted, the same cells would give 0.26 J/m², or less if those elements reacted in turn", "along (001) this ordered alloy is a stack of pure planes, and the search tried only three of each face's four endings, so which parent compound's layer meets the contact, and a surplus of up to a plane, may come from that limit or from only a slight preference"]}, "run_times": ["structure search with the learned potential PET-MAD (153 atoms): 582 s on 16 vCPUs (AMD EPYC).", "r²SCAN relaxation in our DFT code (153 atoms): 188 s on 16 vCPUs (AMD EPYC).", "r²SCAN single point in our DFT code (153 atoms): 334 s on 60 vCPUs (AMD EPYC)."]}